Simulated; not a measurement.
{"formula": "V3Rh2Ir", "space_group": "Ima2", "property": "magnetic ground state among collinear orders", "method": {"name": "r²SCAN", "program": "dft", "known_error": "On metals of V to Ni other than oxides and halides in our tests, it told rightly whether a magnet has a net moment or is an antiferromagnet in 82 of 96, made strong magnets' net moments 14% too large on average, and gave moments to 13 of 22 that have no magnetic order. Its competing phases and elements may have used any of our builds. Put on one zero, their energies agreed within 0.13 meV per atom in nine of ten, but about one magnetic run in fifty ended in another state."}, "notes": ["The moments are spins alone, and a site's is that within a sphere whose radius is about 0.4 of its atom's shortest bond.", "A label such as V3 counts that element's sites, in the structure's order.", "The values with spin–orbit coupling rest on a further run, with no atom moved and the spins started along c. All the others leave it out.", "The polarisation is averaged over about 0.1 eV.", "Moments that are too large can reverse the polarisation's sign, as they do in iron.", "In our tests r²SCAN made most magnetic metals' net moments too large, a few by over half. A weak moment can be several times too large, and even a large one may not be real."], "caution": "Some of these results are doubtful; see the notes after them.", "structure": {"cell": {"a": 3.99, "b": 11.531, "c": 7.102}, "sites": [["V", "4b", 0.25, 0.0699, 0], ["V", "4b", 0.25, 0.0993, 0.4996], ["V", "4b", 0.25, 0.7218, 0.4987], ["Rh", "4b", 0.25, 0.2488, 0.7493], ["Rh", "4b", 0.25, 0.5834, 0.2184], ["Ir", "4b", 0.25, 0.5846, 0.7814]], "relaxed_in": "r²SCAN", "starting_structure": "a calculated one from the Alexandria database"}, "values": {"magnetic_order": "ferrimagnetic", "kind_of_order_is_decided_in_this_method": true, "net_moment_μB_per_formula_unit": 0.86, "magnetisation_T": 0.12, "site_moments_μB": {"V3": 0.97, "V1": -0.44, "V2": 0.27, "Rh1": 0.04, "Rh2": -0.03, "Ir": -0.04}, "spin_polarisation_at_fermi_level_percent": 0, "with_spin_orbit": {"sizes_of_spin_moments_μB": {"V": {"from": 0.24, "to": 0.96}}, "net_spin_moment_μB_per_formula_unit": 0.82}, "without_it_on_the_same_k_points": {"sizes_of_spin_moments_μB": {"V": {"from": 0.23, "to": 0.97}}, "net_spin_moment_μB_per_formula_unit": 0.82}, "list_of_orders": [{"order": "spins opposed in half of the V–V pairs at 2.72 Å, half at 2.75 Å and all at 3.62 Å (0.7 to 1.0 μB on V)", "energy_meV_per_magnetic_atom": -12.6}, {"order": "spins opposed in none of the V–V pairs at 2.72 Å, all at 2.75 Å and none at 3.62 Å (0.7 μB on V)", "energy_meV_per_magnetic_atom": 0}, {"order": "spins opposed in all of the V–V pairs at 2.72 Å, none at 2.75 Å and all at 3.62 Å (0.8 μB on V)", "energy_meV_per_magnetic_atom": 0.4}, {"order": "spins opposed in none of the V–V pairs at 2.72 Å, all at 2.75 Å and all at 3.62 Å", "energy_meV_per_magnetic_atom": 4.0}, {"order": "the ground state's order (spins opposed in none of the V–V pairs at 2.72 Å, half at 2.75 Å and 2/3 at 3.62 Å)", "energy_meV_per_magnetic_atom": 10.5}]}, "ground_state": {"method": "r²SCAN", "program": "dft", "energy_above_hull_meV_per_atom": 27}, "notes_on_the_results": {"notes": ["By their coarse meshes of k-points, the list's energies can be several meV off.", "The crystal's relaxation began in space group Imma with 12 atoms in the primitive cell, and didn't keep that symmetry.", "This is the lowest state found from 22 collinear starts. The list's distances and energies, per magnetic atom, are from rougher runs with fewer k-points, on the structure relaxed from parallel spins. With the two compared states relaxed and with the full k-points, this state lies 96 meV per magnetic atom below the state that parallel spins led to. The order that is lowest in the list ends 81 meV per magnetic atom above this one. Some spins of a parallel start turned over by themselves, so there is no relaxed parallel state to compare with. The list leaves out further states, from +5.3 up. The atoms that count as magnetic here are 1/3 of the V.", "This order ends lower than in the list, after a relaxation that strains the crystal by up to 2.9% and shifts atoms by up to 0.33 Å."]}}